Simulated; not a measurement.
{"formula": "Na8Cu5O10", "space_group": "Cm", "property": "magnetic ground state among collinear orders", "method": {"name": "r²SCAN", "program": "dft", "known_error": "On insulators without a U in our tests, it told rightly whether a magnet has a net moment or is an antiferromagnet in 124 of 135, missed measured ordered moments by 0.4 μB on average, and gave an order to 9 of 22 that really have none. Its competing phases and elements may have used one too. Put on one zero, their energies agreed within 0.13 meV per atom in nine of ten, but about one magnetic run in fifty ended in another state."}, "notes": ["The moments are spins alone, and a site's is that within a sphere whose radius is about 0.4 of its atom's shortest bond.", "A label such as Cu1 counts that element's sites, in the structure's order."], "caution": "Some of these results are doubtful; see the notes after them.", "values": {"magnetic_order": "antiferromagnetic", "kind_of_order_is_decided_in_this_method": true, "net_moment_μB_per_formula_unit": 0.0, "site_moments_μB": {"Cu1": [0.6, -0.6], "Cu2": [0.56, -0.56], "Cu3": [0.05, -0.05], "O1": [0.14, -0.14], "O2": [0.16, -0.16], "O3": [0.09, -0.09], "O4": [0.1, -0.1], "O5": [0.09, -0.09], "O6": [0.09, -0.09]}, "list_of_orders": [{"order": "the ground state's order (spins opposed in none of the Cu2–Cu2 pairs at 2.76 Å, all of the Cu1–Cu2 pairs at 4.23 Å, all at 4.47 Å, none at 5.46 Å and all at 5.58 Å)", "energy_meV_per_magnetic_atom": -8.1}, {"order": "spins opposed in none of the Cu2–Cu2 pairs at 2.76 Å, none of the Cu1–Cu2 pairs at 4.23 Å, none at 4.47 Å, all at 5.46 Å and all at 5.58 Å", "energy_meV_per_magnetic_atom": -8.0}, {"order": "spins opposed in none of the Cu2–Cu2 pairs at 2.76 Å, none of the Cu1–Cu2 pairs at 4.23 Å, all at 4.47 Å, all at 5.46 Å and half at 5.58 Å", "energy_meV_per_magnetic_atom": -6.4}, {"order": "spins opposed in all of the Cu2–Cu2 pairs at 2.76 Å, half of the Cu1–Cu2 pairs at 4.23 Å, half at 4.47 Å, half at 5.46 Å and all at 5.58 Å", "energy_meV_per_magnetic_atom": -3.1}, {"order": "parallel spins", "energy_meV_per_magnetic_atom": 0}]}, "structure": {"cell": {"a": 8.219, "b": 13.892, "c": 5.648, "beta": 111.67}, "sites": [["Na", "2a", 0, 0, 0], ["Na", "2a", 0.4305, 0, 0.9373], ["Na", "4b", 0.1119, 0.1337, 0.6834], ["Na", "4b", 0.1728, 0.3881, 0.7212], ["Na", "4b", 0.4386, 0.2195, 0.94], ["Cu", "2a", 0.323, 0, 0.364], ["Cu", "4b", 0.2912, 0.4006, 0.304], ["Cu", "4b", 0.2991, 0.1989, 0.3342], ["O", "2a", 0.7342, 0, 0.0511], ["O", "2a", 0.8732, 0, 0.56], ["O", "4b", 0.2361, 0.29, 0.08], ["O", "4b", 0.263, 0.0996, 0.1064], ["O", "4b", 0.3391, 0.2994, 0.5553], ["O", "4b", 0.3648, 0.108, 0.5936]], "relaxed_in": "r²SCAN", "starting_structure": "a calculated one from the Materials Project"}, "measured": ["The measured magnetic order is antiferromagnetic, with collinear moments whose size is modulated incommensurately, at 1.4 K, by neutron diffraction, on a powder (Raichle et al., arXiv:0808.1009, 2008).", "A real order can be non-collinear, or repeat over a longer distance than any of the few arrangements that are calculated."], "ground_state": {"method": "r²SCAN", "program": "dft", "energy_above_hull_meV_per_atom": 0}, "notes_on_the_results": {"notes": ["By their coarse meshes of k-points, the list's energies can be several meV off.", "Spins are parallel out to 2.76 Å, and opposed in all of the Cu1–Cu2 pairs at 4.22 Å and in all at 4.48 Å.", "This is the lowest state found from 13 collinear starts. The list's distances and energies, per magnetic atom, are from rougher runs with fewer k-points, on the structure relaxed from parallel spins. With the two compared states relaxed and with the full k-points, this state lies 9.3 meV per magnetic atom below parallel spins. The list leaves out further states, from −4.8 up. In the list, the state at 0 is a metal. The atoms that count as magnetic here are 3/5 of the Cu.", "Without a U, the gap in r²SCAN of a compound with moments on an open d shell can be several times too narrow."]}}